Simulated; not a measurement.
{"formula": "Sr2MgIn7", "space_group": "P-4m2", "property": "optical response and colour of a metal", "method": {"name": "r²SCAN", "program": "dft", "known_error": "In our tests on 21 metals, its reflectance near 633 nm missed the measured one by 4 percentage points in the median, but by 19 to 28 in copper, TiN and AuAl₂, and in an earlier test by 38 in VN."}, "notes": ["The spectrum is that of independent particles, without local fields or spin–orbit coupling. The free electrons' damping isn't calculated, but taken as 0.1 eV. The transitions between bands are smeared by 0.1 eV, and their lifetimes, which would smooth peaks and dips, are left out.", "A reflectance is a flat surface's at normal incidence, and the colour is that of its mirror reflection in daylight. They and ε are means over polarisations. The film is free-standing and has that mean ε, and the sunlight is AM1.5G. The sphere is far smaller than the wavelength, and a value for a range is a mean over photon energy.", "The lowest plasmon is taken as the first energy at which ε₁ rises through zero with an ε₂ under 2, or under 5 if that zero is sharp. The strongest peak of energy loss can lie far higher. Over 8 eV ε₁ often grazes zero, so the plasmon can be many eV wide, and another zero could have counted. Its energy hasn't been tested against measurement."], "values": {"unscreened_plasma_energy_of_free_electrons_eV": 4.14, "least_unscreened_plasma_energy_over_polarisations_eV": 2.33, "polarisation_of_plasmon_and_onset": "across c", "lowest_plasmon_eV": 11.02, "interband_onset_eV": null, "reflectance_percent": {"450 nm": 64, "550 nm": 59, "633 nm": 62, "650 nm": 62}, "permittivity_at_633_nm": {"ε1": -3.2, "ε2": 29}, "interband_ε2": {"0.5 eV": 28, "0.75 eV": 20, "1 eV": 21, "1.25 eV": 26, "1.5 eV": 30, "2 eV": 28, "3 eV": 17, "5 eV": 3.4}, "plasmonic_quality_−ε1/ε2_at_633_nm": 0.11, "colour_CIELAB": {"L*": 82, "a*": 3, "b*": -3, "C*": 4}, "sunlight_absorbed_by_an_opaque_piece_percent": 39, "daylight_through_a_10_nm_film_percent": 17, "width_of_hyperbolic_range_eV": 0.08, "absorption_of_a_small_sphere_in_water_um2_per_um3": {"400 to 700 nm": 11, "700 to 1350 nm": 4.8}, "mean_interband_ε2_from_800_to_2500_nm": 25}, "structure": {"cell": {"a": 4.797, "c": 12.38}, "sites": [["Sr", "2g", 0, 0.5, 0.2523], ["Mg", "1a", 0, 0, 0], ["In", "1b", 0.5, 0.5, 0], ["In", "1c", 0.5, 0.5, 0.5], ["In", "1d", 0, 0, 0.5], ["In", "2g", 0, 0.5, 0.6385], ["In", "2g", 0, 0.5, 0.8635]], "relaxed_in": "r²SCAN", "starting_structure": "a calculated one from the Alexandria database"}, "ground_state": {"method": "r²SCAN", "program": "dft", "energy_above_hull_meV_per_atom": 4, "magnetic_order": "none"}, "notes_on_the_results": {"notes": ["The free electrons' plasma energy is 4.14 eV (4.8 across c and 2.3 along c). The plasmon is given for light polarised across c, where the crystal conducts best. That polarisation's ε₁ first rises through zero at 1.15 eV, but with an ε₂ of 17 that is too damped to count as a plasmon. The lowest zero that is sharp, or has little loss, is the plasmon at 11.02 eV.", "Up to 8 eV, the mean ε₂ of the transitions between bands has a local peak of 34 at 1.7 eV. For light polarised across c, the ε₂ of the transitions between bands is already over 1 at 0.3 eV, the lowest energy that is looked at, so no onset is given. A clear window, in which it stays under 1 just above the plasmon, is looked for only where the plasmon lies under 5 eV.", "The absorption of a small sphere of it in water has no strong, clear peak between 0.5 and 5 eV, but rises to 119 μm² per μm³ by 5 eV. The sphere's plasmon needs ε₁ near −3.5 and a small ε₂.", "From 0.77 eV to 0.85 eV the crystal is hyperbolic: ε₁ is negative for one polarisation and positive for another, and in both larger in size than ε₂. The loss matters least at 0.82 eV, where ε is −23 + 21i across c and 27 + 24i along c. Its lower end is set by the positive ε₁, and just beyond it ε is 24 + 25i along c. Its upper end is set by the negative ε₁, and just beyond it ε is −19 + 19i across c."]}, "run_times": {"this_property": ["r²SCAN single point with independent-particle optics (10 atoms, 256 k-points, 88 empty bands): 31 min on 4 vCPUs (AMD EPYC)."]}}